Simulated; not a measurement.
{"formula": "La3Ni7Al2", "space_group": "R-3m", "property": "orbital make-up of the electronic states", "method": {"name": "r²SCAN, with Löwdin's projections of the states", "program": "our DFT code", "known_error": "In our tests on 61 crystals, our DFT code and VASP agreed within 0.05 eV on a centre and 1 point on a share nine times in ten, but another choice of orbitals often changes a share by 10 to 60% of itself, and typically moves a centre by 0.1 eV, or by 0.3 for an early metal's d and 0.7 for a metal's p."}, "notes": ["Our DFT code projects the states on free atoms' orbitals, made orthogonal by Löwdin's method, and our own script averages over energy, so counts and shares are approximate.", "A shell's centre is the mean energy of the middle 80% of its filled states, over all its element's atoms, and its marks are the means around their 10% and 90% points. Its count includes its share of the bonds, so a formally empty shell has one too.", "Energies are from the Fermi level, and states are counted down to −12 eV, or −17 for La 5d and Al 3p. A shell may have gaps between its marks, so its centre is a mean and needn't be a level. Weight in a distant band can pull a mark far out, and the centre too.", "Densities of states are of both spins, and are converged to about 5%, except beside narrow peaks and in dips. Those at the Fermi level are averaged over about 0.1 eV, so beside a steep edge they take in its tail.", "The rest of the states lies in shells that aren't named, such as most elements' outer s, or in no orbital, as between the atoms. Most metals' empty p shells aren't projected on, so their neighbours' counts and shares take in part of that weight.", "The d shell of La is wide enough to take in part of the neighbours' states, so its weight in the filled states and at the Fermi level can be too high.", "The f shell of La is empty in the free atom, so its count is mixed in from other states, and its weight in the filled states and at the Fermi level depends much on the projection."], "structure": {"cell": {"a": 5.259, "c": 24.019}, "sites": [["La", "3a", 0, 0, 0], ["La", "6c", 0, 0, 0.143], ["Ni", "3b", 0, 0, 0.5], ["Ni", "18h", 0.1591, 0.8409, 0.4135], ["Al", "6c", 0, 0, 0.3295]], "relaxed_in": "r²SCAN", "starting_structure": "a calculated one from the Alexandria database"}, "values": {"filled_shells": {"La 5d": {"electrons_per_atom": 2.5, "centre_eV": -2.58, "lower_mark_eV": -5.4, "upper_mark_eV": -0.5}, "La 4f": {"electrons_per_atom": 0.2, "centre_eV": -1.77, "lower_mark_eV": -3.5, "upper_mark_eV": -0.3}, "Ni 3d": {"electrons_per_atom": 8.8, "centre_eV": -1.95, "lower_mark_eV": -3.1, "upper_mark_eV": -0.9}, "Al 3p": {"electrons_per_atom": 2.3, "centre_eV": -3.37, "lower_mark_eV": -6.3, "upper_mark_eV": -0.6}}, "states_at_the_fermi_level_per_eV_per_atom": 0.54, "mean_states_per_eV_per_atom_in_ranges_from_the_fermi_level": {"−1.5 to 0 eV": 1.38, "−0.3 to 0 eV": 0.6, "0 to 0.3 eV": 0.52, "0 to 1.5 eV": 0.7}, "shares_at_the_fermi_level_percent": {"Ni 3d": 45, "La 5d": 25, "Al 3p": 12, "La 4f": 4, "the rest": 15}, "states_at_the_fermi_level_per_eV_per_atom_of_its_element": {"La 5d": 0.54, "La 4f": 0.076, "Ni 3d": 0.41, "Al 3p": 0.37}}, "ground_state": {"method": "r²SCAN", "program": "our DFT code", "energy_above_hull_meV_per_atom": 35, "magnetic_order": "none"}, "notes_on_the_results": {"notes": ["Within 1.5 eV of the Fermi level the density of states, per eV and atom and averaged over about 0.1 eV, is highest (3.66) at −1.35 eV. It stays above half of that from −2.73 to −1.12 eV, which reaches beyond those 1.5 eV. Within 1.5 eV of the Fermi level it is lowest (0.50) at +0.10 eV."]}, "run_times": {"this_property": ["Our DFT code, r²SCAN single point with density of states (12 atoms, 8×8×8 k-mesh, 15×15×15 k-mesh for the density of states): 36 s on 16 vCPUs (AMD EPYC)."]}}